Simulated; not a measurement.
{"formula": "Sr5Al4", "space_group": "C2/m", "property": "electric field gradients and quadrupole couplings", "method": {"name": "r²SCAN", "program": "dft", "known_error": "In our tests on 74 crystals, 83 quadrupole couplings of various elements lay typically 10% from the measured ones, and within 25% four times in five, though small ones can be far off."}, "notes": ["The gradients are for atoms at rest. Vzz is the tensor's principal value of largest size. A coupling is the size of eQVzz/h, for the isotope's tabulated quadrupole moment Q (Stone, IAEA, INDC(NDS)-0833, 2021). A site's number counts its element's sites in the structure's order."], "caution": "Some of these results are doubtful; see the notes after them.", "values": {"sites": {"Sr1": {"Vzz_1e21_V_per_m2": 10.9, "asymmetry": 0.42, "isotope": "87Sr", "quadrupole_coupling_size_MHz": 80.2, "highest_NQR_line_MHz": 13.2}, "Sr2": {"Vzz_1e21_V_per_m2": 1.93, "asymmetry": 0.51, "isotope": "87Sr", "quadrupole_coupling_size_MHz": 14.2, "highest_NQR_line_MHz": 2.32}, "Sr3": {"Vzz_1e21_V_per_m2": 0.6, "asymmetry": 0.25, "isotope": "87Sr", "quadrupole_coupling_size_MHz": 4.43, "highest_NQR_line_MHz": 0.735}, "Al1": {"Vzz_1e21_V_per_m2": -2.07, "asymmetry": 0.81, "Vzz_axis": "towards a neighbouring Al", "isotope": "27Al", "quadrupole_coupling_size_MHz": 7.34, "highest_NQR_line_MHz": 2.01}, "Al2": {"Vzz_1e21_V_per_m2": 1.85, "asymmetry": 0.95, "Vzz_axis": "at 85° to its shortest bond (to Al)", "isotope": "27Al", "quadrupole_coupling_size_MHz": 6.56, "highest_NQR_line_MHz": 1.75}}}, "structure": {"cell": {"a": 11.588, "b": 5.151, "c": 11.476, "beta": 113.33}, "sites": [["Sr", "2a", 0, 0, 0], ["Sr", "4i", 0.1089, 0, 0.3986], ["Sr", "4i", 0.2469, 0, 0.8269], ["Al", "4i", 0.4072, 0, 0.3833], ["Al", "4i", 0.445, 0, 0.1732]], "relaxed_in": "r²SCAN", "starting_structure": "a calculated one from the Alexandria database"}, "ground_state": {"method": "r²SCAN", "program": "dft", "energy_above_hull_meV_per_atom": 64, "magnetic_order": "none"}, "notes_on_the_results": {"notes": ["By Löwdin's projections, Al1's p orbital along the axis of Vzz holds 0.82 electrons, and the two across it 0.81 each on average; Al2's p orbital along the axis of Vzz holds 0.79 electrons, and the two across it 0.85 each on average. These counts move charge from anions to cations, so they compare only between sites with like neighbours, and to about 0.03 electron. In our tests an imbalance of under 0.2 electron followed the gradient poorly.", "At Sr1, Sr2 and Sr3, a coarser mesh of k-points may change the gradient by up to a quarter, or by 0.04 × 10²¹ V/m² where it is small.", "Where the asymmetry is near 1, Vzz's sign and axis say little."]}, "run_times": {"this_property": ["r²SCAN single point with electric field gradients, 2 runs (9 atoms): 10 s (675 k-points) and 22 s (1,512 k-points) on 16 vCPUs (AMD EPYC).", "r²SCAN single point (9 atoms, 288 k-points): 10 s on 16 vCPUs (AMD EPYC).", "Together these used 11 vCPU-minutes."]}}